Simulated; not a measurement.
{"formula": "Mg2Ir5ZnB2", "space_group": "P4/mbm", "property": "Seebeck coefficient against doping and temperature", "of": {"carriers": "electrons"}, "method": {"name": "Boltzmann equation at a constant relaxation time, on HSE06's bands with spin–orbit coupling, as our own script fitted them to its levels and r²SCAN's", "program": "The DFT code and BoltzTraP2 26.3.1", "known_error": "In our tests on five undoped semimetals at 300 K, it had the wrong sign in two, and missed the measured coefficients by 8 to 79 μV/K, while it gave another, Fe₂VAl, a false gap of about 1 eV. In later tests with the DFT code on ScAs and WSi₂, whose bands overlap by over 1 eV, it had the right signs, and missed their small coefficients by up to 7 μV/K. Our only test on a doped crystal whose bands overlap by over 0.1 eV in r²SCAN was Cu₃SbSe₄, which is really a semiconductor, and there it missed measured coefficients by up to 370 μV/K."}, "notes": ["Each mass is that of one parabolic band with as many electrons and the same conductivity or Seebeck coefficient. Those are of the electrons alone, and count the undoped crystal's own among them. The Seebeck mass is null where no such band was found.", "The values without an axis are for grains of all orientations side by side.", "While one sign of carrier conducts, the coefficient depends on how the relaxation time changes with energy, and not on its length. The second set of values has scattering in proportion to the density of states, which in doped crystals missed measurements by more, nearly always falling short, and sometimes had the wrong sign. Among undoped semimetals it had the measured sign in CoSi, NbP, NbAs, TaAs and ScAs, but on r²SCAN's bands not in Fe₂VAl.", "Doping only moves the Fermi level in the static crystal's bands, which is crude at 10²¹ per cm³. Phonon drag and polarons are left out, and whether the crystal can be so doped or so heated isn't calculated."], "caution": "Some of these results are doubtful; see the notes after them.", "structure": {"cell": {"a": 9.39, "c": 2.919}, "sites": [["Mg", "4g", 0.1767, 0.6767, 0], ["Ir", "2c", 0, 0.5, 0.5], ["Ir", "8j", 0.0707, 0.2152, 0.5], ["Zn", "2a", 0, 0, 0], ["B", "4g", 0.373, 0.873, 0]], "relaxed_in": "r²SCAN", "starting_structure": "a calculated one from the Materials Project"}, "values": {"seebeck_coefficient_microvolt_per_K": null}, "ground_state": {"method": "r²SCAN", "program": "dft", "energy_above_hull_meV_per_atom": 0, "magnetic_order": "none"}, "notes_on_the_results": {"notes": ["The fit to HSE06's levels misses by more than our check allows. So the figures are only a guide, and aren't counted as this crystal's values.", "The bands are r²SCAN's, corrected by a fit to HSE06's own levels at 63 k-points. Near the edges the fit misses a point that is left out of it by about 72 meV, on average.", "The bands have an overlap of 2.49 eV, against an overlap of 1.78 eV in r²SCAN with spin–orbit coupling. A narrow gap or an overlap can change much with the method, and these results with it.", "Within 0.3 eV of their bottom, the conduction bands have minima at a point near k = (0.5, 0, 0.13) (4 valleys), at a point near k = (0.5, 0.5, 0.09) (2 valleys, 0.03 eV higher) and at a point near k = (0.21, 0.19, 0.07) (8 valleys, 0.15 eV higher). Here k is in the reciprocal axes of the conventional cell. Near the conduction band's bottom the fit misses one of HSE06's own levels by 97 meV, so a valley there may be only the fit's, and the electrons' masses and coefficients may be well off. Valleys with a barrier of under 15 meV between them count as one.", "BoltzTraP2 interpolated the bands from 645 k-points that symmetry leaves distinct, and misses further points in and around the overlap by about 7 meV.", "If the real crystal has a gap, even HSE06 may leave it too narrow or closed, since the structure was relaxed without one, which can move the bonds that set it.", "The undoped crystal's own electrons and holes change the coefficient by 10 μV/K or more up to 10²¹ per cm³ at 300 K, up to 10²¹ at 600 K and up to 10²¹ at 900 K, and the second set's often at heavier doping and lower temperature too. Those values, of which some even have their sign reversed, hang on the overlap, and on giving electrons and holes the same relaxation time.", "The undoped values hang on the overlap, and the coefficient above all on the assumption that electrons and holes have the same relaxation time. At 600 and 900 K the two sets disagree even in its sign, so the bands alone don't settle it.", "No doping that was calculated gives the coefficient the carriers' own sign, so they have no power factor."]}, "run_times": {"this_property": ["r²SCAN+SOC single point with band energies, 19 runs (20 atoms, 224 k-points): from 30 s (bands at 9 k-points) to 63 s (bands at 58 k-points) on 16 vCPUs (AMD EPYC), summing to 16 min.", "Gaussian-process model of a hybrid's correction to the bands, 5 runs: 1 to 2 s each on 4 vCPUs (AMD EPYC), summing to 9 s.", "HSE06+SOC single point with band energies, 9 runs (20 atoms, 20 k-points, bands at 6 k-points, light settings): 53 to 84 s each on 32 vCPUs (AMD EPYC), summing to 11 min.", "BoltzTraP2, band interpolation and Boltzmann transport (20 atoms, 32 bands, 645 irreducible k-points): 15 s on 4 vCPUs (AMD EPYC).", "BoltzTraP2, band interpolation and search for valleys (20 atoms, 32 bands, 645 irreducible k-points): 9 s on 4 vCPUs (AMD EPYC).", "Together these used 10 vCPU-hours."]}}